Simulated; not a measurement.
{"material": "amorphous Si₀.₈In₀.₂O₁.₉ on Si", "family": "amorphous insulators on silicon, germanium and other cubic channels", "design": {"channel": "Si", "host": "Si", "guest": "In", "share": 0.2, "nitrogen": 0}, "what": "one periodic stack of amorphous Si₀.₈In₀.₂O₁.₉ and Si(001), with two interfaces", "formula": "In8O92Si120", "method": "A stack is periodic, with two abrupt interfaces on Si(001), and has no native oxide, interlayer, hydrogen or fixed charge. The insulator has just enough extra anions to take the electrons of the faces' cut bonds. The insulator was melted and quenched between the faces by the learned potential PET-MAD, with every mass set to 25 u, under restraints that keep the channel whole, its back bonds free of anions, the anions apart and the film unpolarised. Then r²SCAN relaxed it for up to about eight steps at one k-point, with the channel's inner planes held, and lined up the two sides by the potentials at their atoms. The insulator's edges are medians over 6 cells of the glass alone, which PET-MAD quenched and r²SCAN relaxed. They are from PBE0 with 1/ε∞ of exact exchange, in one snapshot of PET-MAD's zero-point and 300 K vibrations. The channel's edges are HSE06's at r²SCAN's lattice, with the valence edge raised as spin–orbit coupling raises r²SCAN's. The code is our DFT code, but for the channel's lattice and spin–orbit shift and the glass's ε∞, which are VASP's.", "check_against_measurements": {"summary": "This method failed its check, against internal photoemission from one group on 12 channels and photoemission from seven groups on silicon. Between channels, a change in the insulator's conduction edge over the channel's valence edge was 0.68 eV off (root mean square), where 0.5 was allowed and predicting no change gives 0.70. A change of insulator was 0.69 eV off for electrons, against 0.64, and 0.87 for holes, against 0.92. Without silica, both were about twice as far off as predicting no change. Against internal photoemission, the conduction edges of insulators other than silica lay 0.5 eV too low on silicon, on average, and 0.5 eV too high on germanium. Barriers for holes were 0.7 eV too high on average, and Al₂O₃'s and HfO₂'s on silicon 0.9 to 2.3 eV too high. Nine of the alloy channels weren't compared, SiGe among them. The channel's gap, which the barrier for electrons subtracts, is unchecked, as are the density, the permittivity and the bonds.", "properties": {}}, "caveats": ["The potential feels no long-range field, and it sets where the ions near the interface end up, and so the interface's dipole. Melting eight pairs again in r²SCAN moved their mean barriers by up to 0.7 eV, and the standard errors leave that out.", "A stack has a gap if r²SCAN gives it over 0.3 eV at its one k-point. The others are averaged in, and the mean is unsound if they are the majority.", "By our own rule, a cell is partly crystallised if its cations' strongest Bragg peak is over half a perfect crystal's. Glassy ones have 0.15 to 0.4 of it, and some lie between.", "The hybrid's gaps of these glasses can miss those of real films by about 2 eV either way. Silica's is 9.9 eV against a measured 8.9 (Afanas'ev and Stesmans, 2000)."], "against_photoemission": "This very pair wasn't compared. In the check's SiO₂ on Si, the insulator's conduction edge over the channel's valence edge is 0.11 eV below the median of 3 series of measurements (whose values span 0.2 eV), and the barrier for holes is 1.13 eV above the median of 5 series of measurements (whose values span 0.5 eV). This design may miss by another amount.", "this_stack": {"electron_barrier_ev": null, "hole_barrier_ev": null, "r2scan_gap_at_one_k_point_ev": 0.04}, "mean_of_all_stacks": {"electron_barrier_ev": null, "hole_barrier_ev": null, "percent_with_a_gap": 20.0}, "partly_crystallised": false, "strongest_bragg_peak_of_the_cations": 0.258, "mean_atom_of_the_channel_faces": {"bonds_to_insulator_anions": 2.25, "bonds_to_insulator_cations": 0.0, "bonds_along_the_face": 0.0, "share_with_under_four_bonds": 0.0}, "largest_force_left_ev_angstrom": 0.116, "quench_ps": 13.8, "structure_from_learned_potential": {"lattice_angstrom": [[10.88, 0.0, 0.0], [0.0, 10.88, 0.0], [0.0, 0.0, 31.379]], "sites_fractional": [["Si", 0.0419, 0.0228, 0.4432], ["Si", 0.2799, 0.1863, 0.4616], ["Si", 0.0153, 0.4869, 0.4341], ["Si", 0.304, 0.7857, 0.4341], ["Si", 0.4668, 0.0315, 0.4374], ["Si", 0.7075, 0.2023, 0.4331], ["Si", 0.515, 0.5333, 0.4404], ["Si", 0.7009, 0.7623, 0.435], ["Si", 0.1331, 0.3618, 0.3867], ["Si", 0.3512, 0.157, 0.3879], ["Si", 0.1354, 0.8781, 0.3956], ["Si", 0.383, 0.632, 0.386], ["Si", 0.6181, 0.3735, 0.3922], ["Si", 0.8781, 0.1148, 0.3951], ["Si", 0.609, 0.898, 0.3869], ["Si", 0.8708, 0.63, 0.3974], ["Si", 0.9958, 0.2438, 0.3476], ["Si", 0.2474, 0.0037, 0.3479], ["Si", 0.0004, 0.7514, 0.3514], ["Si", 0.251, 0.5012, 0.347], ["Si", 0.4991, 0.2554, 0.3461], ["Si", 0.7549, 0.0003, 0.3468], ["Si", 0.5054, 0.7567, 0.3444], ["Si", 0.7519, 0.5008, 0.35], ["Si", 0.125, 0.125, 0.3034], ["Si", 0.375, 0.375, 0.3034], ["Si", 0.125, 0.625, 0.3034], ["Si", 0.375, 0.875, 0.3034], ["Si", 0.625, 0.125, 0.3034], ["Si", 0.875, 0.375, 0.3034], ["Si", 0.625, 0.625, 0.3034], ["Si", 0.875, 0.875, 0.3034], ["Si", 0.0, 0.0, 0.26], ["Si", 0.25, 0.25, 0.26], ["Si", 0.0, 0.5, 0.26], ["Si", 0.25, 0.75, 0.26], ["Si", 0.5, 0.0, 0.26], ["Si", 0.75, 0.25, 0.26], ["Si", 0.5, 0.5, 0.26], ["Si", 0.75, 0.75, 0.26], ["Si", 0.125, 0.375, 0.2167], ["Si", 0.375, 0.125, 0.2167], ["Si", 0.125, 0.875, 0.2167], ["Si", 0.375, 0.625, 0.2167], ["Si", 0.625, 0.375, 0.2167], ["Si", 0.875, 0.125, 0.2167], ["Si", 0.625, 0.875, 0.2167], ["Si", 0.875, 0.625, 0.2167], ["Si", 0.0, 0.25, 0.1734], ["Si", 0.25, 0.0, 0.1734], ["Si", 0.0, 0.75, 0.1734], ["Si", 0.25, 0.5, 0.1734], ["Si", 0.5, 0.25, 0.1734], ["Si", 0.75, 0.0, 0.1734], ["Si", 0.5, 0.75, 0.1734], ["Si", 0.75, 0.5, 0.1734], ["Si", 0.125, 0.125, 0.13], ["Si", 0.375, 0.375, 0.13], ["Si", 0.125, 0.625, 0.13], ["Si", 0.375, 0.875, 0.13], ["Si", 0.625, 0.125, 0.13], ["Si", 0.875, 0.375, 0.13], ["Si", 0.625, 0.625, 0.13], ["Si", 0.875, 0.875, 0.13], ["Si", 0.0018, 0.999, 0.0833], ["Si", 0.2463, 0.2507, 0.0864], ["Si", 0.001, 0.4973, 0.0878], ["Si", 0.254, 0.7462, 0.086], ["Si", 0.5023, 0.9994, 0.0884], ["Si", 0.7539, 0.247, 0.0858], ["Si", 0.4979, 0.5004, 0.0868], ["Si", 0.7526, 0.7507, 0.0873], ["Si", 0.1153, 0.3687, 0.0442], ["Si", 0.3726, 0.1215, 0.0467], ["Si", 0.1326, 0.8698, 0.0414], ["Si", 0.3773, 0.6189, 0.0406], ["Si", 0.6249, 0.3779, 0.0457], ["Si", 0.8765, 0.1245, 0.0378], ["Si", 0.6338, 0.8807, 0.0454], ["Si", 0.8757, 0.6228, 0.0459], ["Si", 0.9685, 0.2861, 0.9968], ["Si", 0.2871, 0.9727, 0.0008], ["Si", 0.0259, 0.7143, 0.004], ["Si", 0.2618, 0.5585, 0.9787], ["Si", 0.514, 0.2331, 0.0071], ["Si", 0.7198, 0.0224, 0.9952], ["Si", 0.4972, 0.7705, 0.0041], ["Si", 0.7601, 0.4907, 0.0023], ["O", 0.7569, 0.6289, 0.5126], ["In", 0.8641, 0.5957, 0.7783], ["O", 0.9855, 0.1951, 0.614], ["O", 0.7707, 0.0964, 0.6281], ["O", 0.6086, 0.2516, 0.7828], ["O", 0.0745, 0.8217, 0.7061], ["O", 0.9201, 0.7873, 0.5348], ["Si", 0.6527, 0.6542, 0.9288], ["O", 0.131, 0.5604, 0.4553], ["O", 0.9765, 0.7917, 0.8807], ["O", 0.2557, 0.6069, 0.7044], ["O", 0.5399, 0.0553, 0.8905], ["O", 0.7547, 0.0033, 0.7756], ["O", 0.5554, 0.1887, 0.647], ["O", 0.5835, 0.369, 0.7038], ["O", 0.039, 0.5753, 0.7349], ["Si", 0.4818, 0.1823, 0.7699], ["Si", 0.3962, 0.436, 0.6202], ["O", 0.7251, 0.9855, 0.9447], ["In", 0.1235, 0.1316, 0.923], ["O", 0.3782, 0.3765, 0.5736], ["Si", 0.325, 0.6714, 0.6638], ["Si", 0.9952, 0.9157, 0.5383], ["O", 0.2646, 0.7871, 0.6404], ["O", 0.3737, 0.3395, 0.6586], ["O", 0.3718, 0.8267, 0.8865], ["O", 0.1157, 0.8849, 0.5671], ["In", 0.3304, 0.8889, 0.5535], ["O", 0.9993, 0.2572, 0.9474], ["Si", 0.9087, 0.0678, 0.6118], ["O", 0.5247, 0.7178, 0.6], ["O", 0.2206, 0.409, 0.8321], ["O", 0.982, 0.6667, 0.6557], ["O", 0.2266, 0.5108, 0.5294], ["Si", 0.2657, 0.5534, 0.8319], ["Si", 0.9892, 0.7024, 0.7067], ["O", 0.2189, 0.6321, 0.8719], ["O", 0.1412, 0.1312, 0.456], ["Si", 0.5958, 0.7365, 0.6979], ["O", 0.8606, 0.7203, 0.7316], ["O", 0.5169, 0.0366, 0.7727], ["O", 0.8606, 0.3864, 0.9904], ["Si", 0.6727, 0.5075, 0.5156], ["O", 0.2897, 0.2193, 0.9072], ["O", 0.559, 0.5391, 0.5464], ["O", 0.5863, 0.6678, 0.4459], ["Si", 0.0866, 0.1066, 0.8312], ["O", 0.2644, 0.4215, 0.9571], ["O", 0.6803, 0.7846, 0.6578], ["Si", 0.263, 0.3686, 0.5411], ["O", 0.3203, 0.5607, 0.6284], ["O", 0.7136, 0.5436, 0.9565], ["O", 0.329, 0.6484, 0.9446], ["O", 0.6052, 0.8311, 0.7379], ["Si", 0.4882, 0.274, 0.6818], ["O", 0.8139, 0.4462, 0.687], ["In", 0.3604, 0.0136, 0.8925], ["O", 0.4145, 0.5557, 0.8289], ["O", 0.1646, 0.2927, 0.5686], ["Si", 0.6268, 0.8238, 0.6103], ["O", 0.6397, 0.6028, 0.7139], ["Si", 0.7759, 0.7711, 0.5248], ["Si", 0.1875, 0.5442, 0.7436], ["Si", 0.8273, 0.977, 0.82], ["O", 0.7394, 0.8362, 0.4794], ["O", 0.8218, 0.3112, 0.8249], ["O", 0.9101, 0.0148, 0.5635], ["Si", 0.3584, 0.3324, 0.9295], ["O", 0.613, 0.1268, 0.9962], ["O", 0.0342, 0.202, 0.867], ["Si", 0.2366, 0.3099, 0.7932], ["O", 0.9527, 0.7744, 0.964], ["O", 0.0141, 0.9624, 0.4897], ["O", 0.3946, 0.8726, 0.9908], ["O", 0.7349, 0.4499, 0.7647], ["Si", 0.5071, 0.4973, 0.8636], ["O", 0.9343, 0.415, 0.4701], ["Si", 0.5917, 0.5829, 0.5942], ["O", 0.6175, 0.4311, 0.8388], ["Si", 0.2543, 0.5755, 0.4839], ["O", 0.3841, 0.0915, 0.479], ["O", 0.8671, 0.6013, 0.8411], ["O", 0.1207, 0.6036, 0.9881], ["O", 0.6557, 0.0364, 0.7], ["O", 0.9681, 0.9683, 0.644], ["O", 0.5392, 0.4783, 0.6257], ["In", 0.0867, 0.8266, 0.6325], ["O", 0.7059, 0.831, 0.5661], ["In", 0.8669, 0.2553, 0.8854], ["O", 0.999, 0.9926, 0.9311], ["O", 0.4308, 0.4059, 0.8931], ["In", 0.8749, 0.5221, 0.6321], ["O", 0.5737, 0.9604, 0.6208], ["O", 0.9542, 0.2591, 0.5342], ["O", 0.3709, 0.2421, 0.7976], ["Si", 0.2745, 0.7335, 0.9057], ["O", 0.5998, 0.1038, 0.447], ["O", 0.7148, 0.2133, 0.9166], ["Si", 0.0196, 0.2986, 0.5788], ["O", 0.5769, 0.7365, 0.962], ["O", 0.4603, 0.2881, 0.9634], ["O", 0.7648, 0.4028, 0.5329], ["In", 0.0094, 0.0252, 0.7165], ["Si", 0.6951, 0.3532, 0.805], ["O", 0.7789, 0.2292, 0.4776], ["O", 0.7726, 0.0456, 0.8623], ["Si", 0.64, 0.0674, 0.6495], ["Si", 0.6787, 0.0723, 0.9041], ["O", 0.2798, 0.2986, 0.4956], ["O", 0.5623, 0.603, 0.893], ["O", 0.8086, 0.8292, 0.8258], ["O", 0.1642, 0.8093, 0.9282], ["O", 0.1918, 0.033, 0.8574], ["Si", 0.6908, 0.4648, 0.7128], ["O", 0.1385, 0.1971, 0.7934], ["O", 0.4066, 0.8903, 0.4454], ["O", 0.2142, 0.6138, 0.7881], ["O", 0.735, 0.5998, 0.601], ["O", 0.4354, 0.1965, 0.7212], ["Si", 0.8601, 0.3272, 0.5032], ["Si", 0.8504, 0.7346, 0.8636], ["O", 0.6119, 0.4565, 0.4723], ["O", 0.9709, 0.0213, 0.8144], ["O", 0.4551, 0.7178, 0.6834], ["O", 0.7562, 0.7299, 0.9032], ["O", 0.273, 0.7254, 0.4823], ["O", 0.9879, 0.4336, 0.594], ["Si", 0.6331, 0.9751, 0.7468], ["Si", 0.0215, 0.8498, 0.9254], ["O", 0.2161, 0.3974, 0.7505], ["O", 0.3838, 0.5173, 0.4671], ["O", 0.2625, 0.0301, 0.9541]]}, "structure_after_r2scan": {"lattice_angstrom": [[10.88, 0.0, 0.0], [0.0, 10.88, 0.0], [0.0, 0.0, 31.379]], "sites_fractional": [["Si", 0.0463, 0.0185, 0.4419], ["Si", 0.2884, 0.1766, 0.4587], ["Si", 0.0152, 0.4881, 0.4334], ["Si", 0.3084, 0.7794, 0.4323], ["Si", 0.4764, 0.0229, 0.4349], ["Si", 0.7135, 0.2018, 0.4328], ["Si", 0.5212, 0.5231, 0.438], ["Si", 0.7038, 0.7558, 0.4343], ["Si", 0.1301, 0.3635, 0.3867], ["Si", 0.3589, 0.1504, 0.3863], ["Si", 0.1381, 0.8741, 0.3951], ["Si", 0.3849, 0.6273, 0.385], ["Si", 0.6224, 0.3712, 0.3919], ["Si", 0.8828, 0.1135, 0.3951], ["Si", 0.6152, 0.8925, 0.3859], ["Si", 0.8728, 0.6298, 0.3965], ["Si", 0.9965, 0.2434, 0.3474], ["Si", 0.2481, 0.0019, 0.3475], ["Si", 0.0016, 0.7512, 0.3506], ["Si", 0.2506, 0.4999, 0.3466], ["Si", 0.5019, 0.2564, 0.3457], ["Si", 0.7572, 0.0019, 0.3466], ["Si", 0.5042, 0.7553, 0.344], ["Si", 0.7523, 0.5005, 0.3497], ["Si", 0.125, 0.125, 0.3034], ["Si", 0.375, 0.375, 0.3034], ["Si", 0.125, 0.625, 0.3034], ["Si", 0.375, 0.875, 0.3034], ["Si", 0.625, 0.125, 0.3034], ["Si", 0.875, 0.375, 0.3034], ["Si", 0.625, 0.625, 0.3034], ["Si", 0.875, 0.875, 0.3034], ["Si", 0.0, 0.0, 0.26], ["Si", 0.25, 0.25, 0.26], ["Si", 0.0, 0.5, 0.26], ["Si", 0.25, 0.75, 0.26], ["Si", 0.5, 0.0, 0.26], ["Si", 0.75, 0.25, 0.26], ["Si", 0.5, 0.5, 0.26], ["Si", 0.75, 0.75, 0.26], ["Si", 0.125, 0.375, 0.2167], ["Si", 0.375, 0.125, 0.2167], ["Si", 0.125, 0.875, 0.2167], ["Si", 0.375, 0.625, 0.2167], ["Si", 0.625, 0.375, 0.2167], ["Si", 0.875, 0.125, 0.2167], ["Si", 0.625, 0.875, 0.2167], ["Si", 0.875, 0.625, 0.2167], ["Si", 0.0, 0.25, 0.1734], ["Si", 0.25, 0.0, 0.1734], ["Si", 0.0, 0.75, 0.1734], ["Si", 0.25, 0.5, 0.1734], ["Si", 0.5, 0.25, 0.1734], ["Si", 0.75, 0.0, 0.1734], ["Si", 0.5, 0.75, 0.1734], ["Si", 0.75, 0.5, 0.1734], ["Si", 0.125, 0.125, 0.13], ["Si", 0.375, 0.375, 0.13], ["Si", 0.125, 0.625, 0.13], ["Si", 0.375, 0.875, 0.13], ["Si", 0.625, 0.125, 0.13], ["Si", 0.875, 0.375, 0.13], ["Si", 0.625, 0.625, 0.13], ["Si", 0.875, 0.875, 0.13], ["Si", 0.0007, 0.9989, 0.0834], ["Si", 0.2467, 0.2506, 0.0865], ["Si", 0.9998, 0.4989, 0.0876], ["Si", 0.2534, 0.7452, 0.0857], ["Si", 0.5009, 0.0004, 0.0881], ["Si", 0.7524, 0.248, 0.0859], ["Si", 0.4972, 0.5004, 0.0865], ["Si", 0.7514, 0.7517, 0.0874], ["Si", 0.1125, 0.366, 0.0447], ["Si", 0.3698, 0.1215, 0.0458], ["Si", 0.1288, 0.8674, 0.0415], ["Si", 0.374, 0.6165, 0.0398], ["Si", 0.6233, 0.3773, 0.0452], ["Si", 0.8721, 0.1228, 0.0382], ["Si", 0.6301, 0.8786, 0.0452], ["Si", 0.8734, 0.6237, 0.0457], ["Si", 0.9636, 0.2829, 0.9975], ["Si", 0.2827, 0.9694, 0.0015], ["Si", 0.0236, 0.7126, 0.0031], ["Si", 0.2587, 0.5566, 0.9776], ["Si", 0.5114, 0.2335, 0.0067], ["Si", 0.7145, 0.022, 0.9963], ["Si", 0.4921, 0.7686, 0.0047], ["Si", 0.7598, 0.4903, 0.0026], ["O", 0.761, 0.6279, 0.5118], ["In", 0.8169, 0.6297, 0.7755], ["O", 0.991, 0.1986, 0.6129], ["O", 0.7853, 0.0852, 0.6296], ["O", 0.6043, 0.2507, 0.7807], ["O", 0.0934, 0.8175, 0.7031], ["O", 0.9219, 0.7866, 0.5337], ["Si", 0.6443, 0.6511, 0.9293], ["O", 0.1329, 0.5593, 0.4546], ["O", 0.9668, 0.7717, 0.8794], ["O", 0.2615, 0.5905, 0.6998], ["O", 0.535, 0.0506, 0.8922], ["O", 0.7504, 0.0035, 0.7761], ["O", 0.5771, 0.1957, 0.6472], ["O", 0.5742, 0.3831, 0.7036], ["O", 0.0428, 0.5752, 0.7305], ["Si", 0.4786, 0.1808, 0.7675], ["Si", 0.4062, 0.4292, 0.6158], ["O", 0.7233, 0.9832, 0.9458], ["In", 0.1169, 0.1246, 0.9233], ["O", 0.3903, 0.3685, 0.5692], ["Si", 0.3349, 0.6589, 0.6613], ["Si", 0.0022, 0.9114, 0.5374], ["O", 0.2787, 0.7789, 0.6394], ["O", 0.3813, 0.3314, 0.6534], ["O", 0.3693, 0.8241, 0.8845], ["O", 0.1235, 0.8745, 0.565], ["In", 0.3388, 0.8729, 0.549], ["O", 0.9942, 0.2493, 0.9482], ["Si", 0.9234, 0.0665, 0.612], ["O", 0.5305, 0.7177, 0.6006], ["O", 0.2184, 0.4068, 0.8288], ["O", 0.9817, 0.6714, 0.6542], ["O", 0.2335, 0.5023, 0.5267], ["Si", 0.2684, 0.5496, 0.828], ["Si", 1.0, 0.7035, 0.7057], ["O", 0.2204, 0.6296, 0.8675], ["O", 0.148, 0.125, 0.454], ["Si", 0.6027, 0.7335, 0.698], ["O", 0.876, 0.7428, 0.7308], ["O", 0.5124, 0.0348, 0.7706], ["O", 0.8617, 0.3887, 0.9892], ["Si", 0.6763, 0.5068, 0.5155], ["O", 0.2855, 0.2118, 0.9088], ["O", 0.5638, 0.5451, 0.5459], ["O", 0.5905, 0.6603, 0.4436], ["Si", 0.0825, 0.1046, 0.8313], ["O", 0.2594, 0.4195, 0.9557], ["O", 0.6839, 0.785, 0.6579], ["Si", 0.2718, 0.3606, 0.538], ["O", 0.3305, 0.5542, 0.6236], ["O", 0.7131, 0.5457, 0.9571], ["O", 0.3231, 0.6445, 0.9422], ["O", 0.6053, 0.8295, 0.7377], ["Si", 0.4954, 0.2763, 0.6799], ["O", 0.81, 0.4382, 0.6839], ["In", 0.3549, 0.0097, 0.8932], ["O", 0.4176, 0.5481, 0.8271], ["O", 0.1733, 0.289, 0.567], ["Si", 0.6313, 0.8254, 0.6102], ["O", 0.6643, 0.6089, 0.7186], ["Si", 0.7778, 0.7704, 0.524], ["Si", 0.1869, 0.5372, 0.7396], ["Si", 0.8223, 0.9763, 0.8205], ["O", 0.7378, 0.8333, 0.4785], ["O", 0.816, 0.2939, 0.8252], ["O", 0.9228, 0.0125, 0.5638], ["Si", 0.3537, 0.3283, 0.9292], ["O", 0.6075, 0.126, 0.9944], ["O", 0.0322, 0.2006, 0.8671], ["Si", 0.2296, 0.3059, 0.7905], ["O", 0.951, 0.772, 0.9628], ["O", 0.0199, 0.9589, 0.4889], ["O", 0.3912, 0.8715, 0.9905], ["O", 0.7369, 0.4432, 0.7646], ["Si", 0.5049, 0.4876, 0.8632], ["O", 0.9324, 0.4199, 0.4697], ["Si", 0.5991, 0.584, 0.5938], ["O", 0.6172, 0.424, 0.8387], ["Si", 0.2602, 0.5685, 0.4815], ["O", 0.3911, 0.0807, 0.4767], ["O", 0.8347, 0.5995, 0.8374], ["O", 0.1169, 0.6016, 0.9866], ["O", 0.6587, 0.0342, 0.7], ["O", 0.9942, 0.9731, 0.6435], ["O", 0.5482, 0.4731, 0.623], ["In", 0.1004, 0.821, 0.631], ["O", 0.7087, 0.8312, 0.5656], ["In", 0.8647, 0.2517, 0.8868], ["O", 0.9914, 0.984, 0.9234], ["O", 0.4231, 0.395, 0.8905], ["In", 0.8824, 0.5202, 0.6315], ["O", 0.5807, 0.9631, 0.6208], ["O", 0.9611, 0.2636, 0.5332], ["O", 0.3641, 0.2379, 0.7936], ["Si", 0.2719, 0.7291, 0.9027], ["O", 0.6053, 0.103, 0.4453], ["O", 0.71, 0.2103, 0.9164], ["Si", 0.0286, 0.3007, 0.5777], ["O", 0.5675, 0.7341, 0.9617], ["O", 0.4585, 0.2921, 0.9633], ["O", 0.7686, 0.4034, 0.534], ["In", 0.0282, 0.0147, 0.7167], ["Si", 0.6948, 0.3466, 0.8046], ["O", 0.7825, 0.2305, 0.4777], ["O", 0.7663, 0.0383, 0.8632], ["Si", 0.651, 0.0674, 0.6496], ["Si", 0.6743, 0.0685, 0.9053], ["O", 0.287, 0.2882, 0.4931], ["O", 0.5562, 0.5906, 0.8945], ["O", 0.8019, 0.8268, 0.8243], ["O", 0.1586, 0.8031, 0.9238], ["O", 0.1902, 0.0307, 0.8556], ["Si", 0.6949, 0.4608, 0.7132], ["O", 0.1312, 0.1939, 0.7926], ["O", 0.4131, 0.882, 0.4426], ["O", 0.2236, 0.6078, 0.7831], ["O", 0.742, 0.6016, 0.6012], ["O", 0.4407, 0.1952, 0.7179], ["Si", 0.8628, 0.3296, 0.5032], ["Si", 0.8351, 0.729, 0.8629], ["O", 0.6152, 0.4524, 0.4732], ["O", 0.9658, 0.0187, 0.8151], ["O", 0.4668, 0.6946, 0.6832], ["O", 0.7407, 0.7324, 0.9022], ["O", 0.2815, 0.7185, 0.4809], ["O", 0.0007, 0.436, 0.5939], ["Si", 0.6317, 0.9748, 0.7465], ["Si", 0.0156, 0.8407, 0.922], ["O", 0.2081, 0.3892, 0.7472], ["O", 0.3872, 0.5073, 0.4642], ["O", 0.2518, 0.021, 0.9543]]}, "definitions": "The barrier for holes is the channel's valence edge less the insulator's, and that for electrons is the insulator's conduction edge less the channel's. By our own rule, the glass's valence edge passes over one filled level for every 20 anions, which in oxides usually puts it 0.2 to 0.7 eV under the highest, and with nitrogen can put it further. Its conduction edge passes over up to as many empty levels that are spread over fewer than ten atoms.", "notes_on_the_results": {"why_null": "Most of this design's stacks have no gap, so charge can cross their interfaces and pin the line-up. The mean barriers are left null, as are those of each stack with no gap."}, "run_times": ["r²SCAN and HSE06 on the channel's crystal in our DFT code (8 atoms): 26 s on 16 vCPUs (Intel Xeon).", "melt, quench and vibrations of the glass with PET-MAD, 6 runs (116 atoms): 4,463 to 4,695 s each on 4 vCPUs (AMD EPYC).", "r²SCAN relaxation of the glass in our DFT code, 6 runs (116 atoms): 132 to 743 s each on 16 vCPUs (AMD EPYC, Intel Xeon).", "levels of the glass in our DFT code, once with HSE06 and twice with dielectric-dependent PBE0, 6 runs (116 atoms): 223 to 407 s each on 16 vCPUs (AMD EPYC).", "melt and quench of the insulator on the channel with PET-MAD, 10 runs (220 atoms): 550 to 1,349 s each on 16 vCPUs (AMD EPYC, Intel Xeon).", "r²SCAN relaxation of the stack in our DFT code, 10 runs (220 atoms): 84 to 249 s each on 16 vCPUs (AMD EPYC, Intel Xeon)."]}